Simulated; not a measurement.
{"material": "InP₃ on 6H-SiC(0001)", "family": "contacts to silicon carbide", "design": {"semiconductor": "6H-SiC", "face": "(0001)", "contact": "InP3"}, "name": "InP₃ on 6H-SiC(0001)", "semiconductor": "6H-SiC", "semiconductor_face": "(0001)", "contact": "InP3", "contact_structure": "relaxed from COD 1536650", "contact_space_group": "R-3m", "spin": "none, so any magnetic order is left out", "terminating_element": null, "segregated_element": null, "method": "Periodic cells of alternating semiconductor and contact, each with two interfaces and its own orientation of the contact, which takes the strain. The learned potential PET-MAD chose each cell's endings and arrangement. Our DFT code then relaxed all but the semiconductor's middle in r²SCAN (PAW, 480 eV). A barrier joins r²SCAN's Fermi level to the bulk's HSE06 band edges through the electrostatic potential in that middle, with spin–orbit coupling in the valence edge. It is the named face's, and the interface energy is the mean of that face's and the opposite one's. The interface energy is against the bulk semiconductor and the strained contact, whose strain energy is the learned potential's, at the chemical potentials given, which are in the middle of any range that is left free, and against the pure element for any added atoms. That with no reservoir has each cell at the potentials that favour it least, of those that the two crystals allow. A relaxation has settled once its forces are under 0.12 eV/Å and the next step promises under 0.03 eV, or once they are under 0.35 eV/Å and two steps have gained under 0.03 eV.", "check_against_measurements": {"summary": "This method failed its comparison with measurements on such contacts. Against 8 published barriers of cleanly laid or reacted contacts on bare 6H-SiC, it was 0.39 eV off (root mean square), and 0.18 eV too high on average. Seven more, on oxygen-covered 3C-SiC, were 0.71 eV too low. Over all 15, the difference between two contacts was 0.51 eV off, which is worse than the 0.41 eV of predicting none, and had the right sign in only 12 of 23 pairs that differ by 0.2 eV or more. Most compounds, and interface energies, are unchecked. The calculated gaps are 0.11 to 0.14 eV under the measured ones in Hara's thesis (Kyoto University). So these values are this method's, and aren't known to be a real contact's.", "properties": {}}, "notes": ["on this polar face the barrier is rough, as the potential's slope in the semiconductor's middle is followed in a straight line to the face", "every interface is clean and at 0 K; the search lets the outer 3 to 4 Å of each crystal mix, which for a reactive metal can take up most or all of the contact, as that may be only 11 Å thick", "the search is short and can miss the lowest arrangement, and the barriers have no image lowering or band bending", "the k-mesh is shifted to leave out the zone's centre, so states at a band's very edge aren't sampled; a negative barrier means that the Fermi level lies in the band, and its size is rough", "VASP supplied the band edges' small steps from the k-mesh to the true extrema, and the spin–orbit shift", "the search could add or remove outer atoms, so the element that meets the contact needn't be the one that usually ends this face"], "electron_barrier_eV": 0.44, "hole_barrier_eV": 2.47, "hse06_band_gap_eV": 2.91, "interface_energy_J_per_m2": 1.68, "interface_energy_with_no_reservoir_J_per_m2": 1.69, "values_are": "means over the cells", "cells_without_a_result": 0, "barrier_standard_error_eV": 0.19, "barrier_standard_error_is": "from the 0.27 eV by which such a contact's cells usually scatter", "chemical_potentials_against_the_elements_eV": {"Si": -0.36, "C": -0.36, "In": -0.29, "P": -0.1}, "cells": [{"contact_face": "(21-31)", "contact_strains_percent": [2.1, -6.3], "area_angstrom2": 65.6, "formula": "C72In10P31Si72", "electron_barrier_eV": 0.48, "hole_barrier_eV": 2.42, "interface_energy_J_per_m2": 1.58, "rough_electron_barrier_at_the_opposite_face_eV": 0.96, "k_mesh": [6, 2, 1], "largest_force_eV_per_angstrom": 0.11, "relaxation_settled": true, "thickest_mixed_layer_angstrom": 0.0, "contact_atoms": 41, "contact_atoms_over_3.6_angstrom_from_the_semiconductors": 25, "structure_from_the_learned_potential": {"lattice_angstrom": [[0.0, 5.329, 0.0], [-12.307, 0.0, 0.0], [3.607, -2.461, 36.218]], "species": ["P", "P", "P", "In", "In", "In", "P", "P", "P", "P", "P", "P", "C", "C", "C", "C", "C", "C", "C", "C", "Si", "Si", "Si", "Si", "Si", "Si", "Si", "Si", "C", "C", "C", "C", "C", "C", "C", "C", "Si", "Si", "Si", "Si", "Si", "Si", "Si", "Si", "C", "C", "C", "C", "C", "C", "C", "C", "Si", "Si", "Si", "Si", "Si", "Si", "Si", "Si", "C", "C", "C", "C", "C", "C", "C", "C", "Si", "Si", "Si", "Si", "Si", "Si", "Si", "Si", "C", "C", "C", "C", "C", "C", "C", "C", "Si", "Si", "Si", "Si", "Si", "Si", "Si", "Si", "C", "C", "C", "C", "C", "C", "C", "C", "Si", "Si", "Si", "Si", "Si", "Si", "Si", "Si", "C", "C", "C", "C", "C", "C", "C", "C", "Si", "Si", "Si", "Si", "Si", "Si", "Si", "Si", "C", "C", "C", "C", "C", "C", "C", "C", "Si", "Si", "Si", "Si", "Si", "Si", "Si", "Si", "C", "C", "C", "C", "C", "C", "C", "C", "Si", "Si", "Si", "Si", "Si", "Si", "Si", "Si", "P", "P", "P", "P", "P", "P", "P", "In", "In", "In", "P", "P", "P", "P", "P", "In", "P", "P", "In", "P", "P", "P", "P", "In", "P", "P", "In", "P", "P"], "cartesian_positions_angstrom": [[-5.652, 0.954, -15.079], [-11.707, 0.845, -14.788], [-12.088, 3.991, -14.958], [-5.806, 3.535, -14.829], [-9.933, 0.797, -12.722], [-0.374, 3.41, -12.592], [-4.171, 1.094, -12.18], [-6.787, 3.848, -12.223], [-3.147, 3.134, -12.168], [-9.055, 3.498, -12.207], [-7.31, 0.742, -12.195], [-1.882, 1.025, -12.136], [-6.232, 3.583, -10.44], [-10.736, 0.883, -10.451], [-4.548, 0.916, -10.371], [-0.02, 3.549, -10.389], [-3.1, 3.5, -10.361], [-7.658, 0.867, -10.359], [-9.221, 3.547, -10.36], [-1.568, 0.903, -10.334], [-10.788, 4.464, -9.817], [-6.146, 1.794, -9.789], [-4.645, 4.442, -9.804], [-12.253, 1.77, -9.812], [-9.241, 1.756, -9.769], [-1.536, 4.42, -9.756], [-7.725, 4.45, -9.673], [-3.065, 1.772, -9.613], [-6.143, 1.79, -7.896], [-4.63, 4.44, -7.909], [-10.772, 4.438, -7.903], [-12.3, 1.768, -7.902], [-9.222, 1.77, -7.881], [-1.549, 4.434, -7.88], [-7.699, 4.442, -7.829], [-3.074, 1.775, -7.792], [-10.767, 2.664, -7.254], [-12.303, 5.326, -7.251], [-6.154, 0.01, -7.238], [-4.623, 2.674, -7.22], [-7.694, 2.656, -7.229], [-9.25, 0.001, -7.228], [-3.083, 5.312, -7.222], [-1.515, 2.662, -7.221], [-9.236, -0.001, -5.342], [-10.768, 2.664, -5.356], [-6.151, 5.334, -5.35], [-7.691, 2.66, -5.343], [-3.082, 5.32, -5.341], [-4.621, 2.67, -5.339], [-0.002, -0.001, -5.355], [-1.532, 2.664, -5.338], [-10.772, 4.438, -4.72], [0.005, 1.774, -4.719], [-7.694, 4.441, -4.72], [-9.234, 1.776, -4.718], [-4.619, 4.442, -4.71], [-6.155, 1.778, -4.712], [-1.536, 4.44, -4.716], [-3.076, 1.776, -4.719], [-10.768, 4.441, -2.831], [0.0, 1.776, -2.831], [-7.692, 4.441, -2.831], [-9.23, 1.776, -2.831], [-4.615, 4.441, -2.831], [-6.153, 1.776, -2.831], [-1.538, 4.441, -2.831], [-3.077, 1.776, -2.831], [0.0, 3.553, -2.204], [-1.538, 0.888, -2.204], [-9.23, 3.553, -2.204], [-10.768, 0.888, -2.204], [-6.153, 3.553, -2.204], [-7.692, 0.888, -2.204], [-3.077, 3.553, -2.204], [-4.615, 0.888, -2.204], [0.0, 3.553, -0.317], [-1.538, 0.888, -0.317], [-9.23, 3.553, -0.317], [-10.768, 0.888, -0.317], [-6.153, 3.553, -0.317], [-7.692, 0.888, -0.317], [-3.077, 3.553, -0.317], [-4.615, 0.888, -0.317], [-9.23, 0.0, 0.314], [-10.768, 2.664, 0.314], [-6.153, 5.329, 0.314], [-7.692, 2.664, 0.314], [-3.077, 5.329, 0.314], [-4.615, 2.664, 0.314], [0.0, 0.0, 0.314], [-1.538, 2.664, 0.314], [-9.23, 0.0, 2.206], [-10.768, 2.664, 2.206], [-6.153, 5.329, 2.206], [-7.692, 2.664, 2.206], [-3.077, 5.329, 2.206], [-4.615, 2.664, 2.206], [0.0, 0.0, 2.206], [-1.538, 2.664, 2.206], [0.0, 3.553, 2.831], [-1.538, 0.888, 2.831], [-9.23, 3.553, 2.831], [-10.768, 0.888, 2.831], [-6.153, 3.553, 2.831], [-7.692, 0.888, 2.831], [-3.077, 3.553, 2.831], [-4.615, 0.888, 2.831], [-0.003, 3.549, 4.734], [-1.541, 0.884, 4.73], [-9.233, 3.552, 4.723], [-10.777, 0.887, 4.724], [-6.148, 3.559, 4.719], [-7.693, 0.892, 4.712], [-3.071, 3.555, 4.732], [-4.61, 0.892, 4.722], [-10.772, 4.442, 5.349], [-0.01, 1.77, 5.358], [-7.692, 4.445, 5.327], [-9.235, 1.77, 5.334], [-4.607, 4.448, 5.343], [-6.152, 1.78, 5.323], [-1.534, 4.441, 5.367], [-3.073, 1.779, 5.352], [-6.158, 1.783, 7.206], [-7.686, 4.446, 7.214], [-9.236, 1.759, 7.223], [-4.603, 4.457, 7.246], [-10.768, 4.439, 7.249], [-3.078, 1.789, 7.258], [-0.017, 1.765, 7.263], [-1.531, 4.447, 7.284], [-7.701, 2.667, 7.808], [-6.154, 0.015, 7.828], [-4.633, 2.672, 7.84], [-10.776, 2.653, 7.84], [-9.222, 5.309, 7.863], [-3.064, 0.022, 7.888], [-1.542, 2.671, 7.908], [-12.291, 5.324, 7.919], [-7.723, 2.667, 9.682], [-10.773, 2.629, 9.704], [-4.677, 2.688, 9.739], [-6.148, 0.028, 9.735], [-9.192, 5.279, 9.794], [-3.065, 0.056, 9.828], [-1.556, 2.68, 9.839], [-12.258, 5.316, 9.866], [-4.618, 4.475, 10.309], [-9.241, 1.751, 10.307], [-7.627, 4.4, 10.351], [-6.236, 1.793, 10.356], [-3.15, 1.856, 10.415], [-1.522, 4.48, 10.465], [-12.273, 1.795, 10.443], [-10.701, 4.341, 10.441], [-4.698, 4.289, 12.552], [-9.202, 1.725, 12.532], [-6.875, 1.829, 12.583], [-3.574, 2.384, 12.641], [-6.952, 4.011, 12.619], [-11.976, 1.998, 12.684], [-10.427, 3.638, 12.693], [-1.419, 3.887, 13.044], [-4.206, 0.753, 14.638], [-7.994, 4.427, 15.313], [-1.492, 3.743, 15.621], [-1.783, 1.52, 15.724], [-7.954, 1.731, 15.673], [-5.492, 4.042, 16.281], [-5.861, 1.896, 16.412], [-11.53, 1.181, 16.959], [-11.73, 3.894, 16.253], [-2.712, 1.46, 17.715], [-3.357, 4.149, 17.821], [-8.919, 3.833, 18.064], [-8.947, 1.651, 17.666], [-0.865, 3.802, 19.242], [-0.911, 1.61, 19.008], [-6.497, 1.171, 19.064], [-7.136, 3.89, 19.4], [-10.546, 1.42, 20.6], [-10.672, 4.151, 20.023], [-4.112, 3.802, 20.355], [-4.613, 1.743, 20.759]]}, "structure_relaxed_in_r2scan": {"lattice_angstrom": [[0.0, 5.329, 0.0], [-12.307, 0.0, 0.0], [3.68, -2.29, 36.237]], "species": ["P", "P", "P", "In", "In", "In", "P", "P", "P", "P", "P", "P", "C", "C", "C", "C", "C", "C", "C", "C", "Si", "Si", "Si", "Si", "Si", "Si", "Si", "Si", "C", "C", "C", "C", "C", "C", "C", "C", "Si", "Si", "Si", "Si", "Si", "Si", "Si", "Si", "C", "C", "C", "C", "C", "C", "C", "C", "Si", "Si", "Si", "Si", "Si", "Si", "Si", "Si", "C", "C", "C", "C", "C", "C", "C", "C", "Si", "Si", "Si", "Si", "Si", "Si", "Si", "Si", "C", "C", "C", "C", "C", "C", "C", "C", "Si", "Si", "Si", "Si", "Si", "Si", "Si", "Si", "C", "C", "C", "C", "C", "C", "C", "C", "Si", "Si", "Si", "Si", "Si", "Si", "Si", "Si", "C", "C", "C", "C", "C", "C", "C", "C", "Si", "Si", "Si", "Si", "Si", "Si", "Si", "Si", "C", "C", "C", "C", "C", "C", "C", "C", "Si", "Si", "Si", "Si", "Si", "Si", "Si", "Si", "C", "C", "C", "C", "C", "C", "C", "C", "Si", "Si", "Si", "Si", "Si", "Si", "Si", "Si", "P", "P", "P", "P", "P", "P", "P", "In", "In", "In", "P", "P", "P", "P", "P", "In", "P", "P", "In", "P", "P", "P", "P", "In", "P", "P", "In", "P", "P"], "cartesian_positions_angstrom": [[-5.691, 0.863, -15.049], [-11.703, 0.716, -14.744], [-12.048, 3.844, -14.82], [-5.717, 3.455, -14.796], [-10.0, 0.842, -12.694], [-0.714, 3.504, -12.526], [-4.028, 1.089, -12.217], [-6.8, 3.803, -12.224], [-3.336, 3.319, -12.172], [-9.091, 3.489, -12.21], [-7.377, 0.692, -12.195], [-1.734, 0.864, -12.139], [-6.239, 3.584, -10.443], [-10.739, 0.881, -10.438], [-4.524, 0.916, -10.413], [-0.039, 3.541, -10.373], [-3.112, 3.526, -10.338], [-7.653, 0.864, -10.358], [-9.235, 3.543, -10.361], [-1.543, 0.884, -10.318], [-10.81, 4.452, -9.833], [-6.124, 1.79, -9.819], [-4.643, 4.453, -9.808], [-12.26, 1.773, -9.812], [-9.241, 1.752, -9.772], [-1.536, 4.419, -9.725], [-7.732, 4.444, -9.685], [-3.05, 1.779, -9.655], [-6.14, 1.789, -7.906], [-4.636, 4.451, -7.899], [-10.771, 4.434, -7.899], [-12.295, 1.766, -7.886], [-9.215, 1.769, -7.876], [-1.552, 4.434, -7.847], [-7.698, 4.446, -7.833], [-3.073, 1.781, -7.808], [-10.765, 2.662, -7.258], [-12.3, 5.324, -7.251], [-6.155, 0.014, -7.241], [-4.621, 2.678, -7.237], [-7.689, 2.661, -7.239], [-9.25, -0.002, -7.236], [-3.086, 5.322, -7.228], [-1.515, 2.658, -7.226], [-9.237, 0.0, -5.341], [-10.766, 2.665, -5.351], [-6.15, 5.338, -5.345], [-7.687, 2.662, -5.342], [-3.082, 5.324, -5.338], [-4.618, 2.673, -5.344], [0.001, -0.002, -5.348], [-1.53, 2.661, -5.335], [-10.771, 4.438, -4.722], [0.006, 1.772, -4.721], [-7.693, 4.444, -4.726], [-9.232, 1.776, -4.723], [-4.617, 4.444, -4.716], [-6.152, 1.78, -4.718], [-1.535, 4.439, -4.721], [-3.076, 1.777, -4.722], [-10.768, 4.441, -2.831], [0.0, 1.776, -2.831], [-7.692, 4.441, -2.831], [-9.23, 1.776, -2.831], [-4.615, 4.441, -2.831], [-6.153, 1.776, -2.831], [-1.538, 4.441, -2.831], [-3.077, 1.776, -2.831], [0.0, 3.553, -2.204], [-1.538, 0.888, -2.204], [-9.23, 3.553, -2.204], [-10.768, 0.888, -2.204], [-6.153, 3.553, -2.204], [-7.692, 0.888, -2.204], [-3.077, 3.553, -2.204], [-4.615, 0.888, -2.204], [0.0, 3.553, -0.317], [-1.538, 0.888, -0.317], [-9.23, 3.553, -0.317], [-10.768, 0.888, -0.317], [-6.153, 3.553, -0.317], [-7.692, 0.888, -0.317], [-3.077, 3.553, -0.317], [-4.615, 0.888, -0.317], [-9.23, 0.0, 0.314], [-10.768, 2.664, 0.314], [-6.153, 5.329, 0.314], [-7.692, 2.664, 0.314], [-3.077, 5.329, 0.314], [-4.615, 2.664, 0.314], [0.0, 0.0, 0.314], [-1.538, 2.664, 0.314], [-9.23, 0.0, 2.206], [-10.768, 2.664, 2.206], [-6.153, 5.329, 2.206], [-7.692, 2.664, 2.206], [-3.077, 5.329, 2.206], [-4.615, 2.664, 2.206], [0.0, 0.0, 2.206], [-1.538, 2.664, 2.206], [0.0, 3.553, 2.831], [-1.538, 0.888, 2.831], [-9.23, 3.553, 2.831], [-10.768, 0.888, 2.831], [-6.153, 3.553, 2.831], [-7.692, 0.888, 2.831], [-3.077, 3.553, 2.831], [-4.615, 0.888, 2.831], [-0.005, 3.55, 4.731], [-1.544, 0.882, 4.726], [-9.238, 3.551, 4.721], [-10.779, 0.887, 4.719], [-6.15, 3.556, 4.717], [-7.695, 0.888, 4.709], [-3.074, 3.552, 4.728], [-4.613, 0.892, 4.718], [-10.775, 4.443, 5.353], [-0.013, 1.77, 5.358], [-7.695, 4.442, 5.33], [-9.237, 1.767, 5.334], [-4.61, 4.446, 5.345], [-6.156, 1.777, 5.327], [-1.538, 4.44, 5.37], [-3.076, 1.777, 5.356], [-6.163, 1.779, 7.205], [-7.694, 4.443, 7.212], [-9.239, 1.756, 7.216], [-4.612, 4.45, 7.239], [-10.772, 4.433, 7.247], [-3.083, 1.782, 7.254], [-0.021, 1.767, 7.253], [-1.535, 4.445, 7.279], [-7.707, 2.664, 7.815], [-6.16, 0.008, 7.835], [-4.638, 2.667, 7.847], [-10.778, 2.646, 7.847], [-9.227, 5.308, 7.873], [-3.073, 0.014, 7.896], [-1.549, 2.667, 7.913], [-12.296, 5.325, 7.921], [-7.727, 2.656, 9.68], [-10.772, 2.625, 9.7], [-4.684, 2.68, 9.738], [-6.157, 0.014, 9.731], [-9.199, 5.279, 9.803], [-3.082, 0.04, 9.825], [-1.56, 2.674, 9.83], [-12.269, 5.316, 9.858], [-4.632, 4.461, 10.33], [-9.246, 1.75, 10.329], [-7.635, 4.388, 10.367], [-6.24, 1.778, 10.36], [-3.153, 1.841, 10.421], [-1.531, 4.472, 10.492], [-12.279, 1.795, 10.442], [-10.72, 4.345, 10.442], [-4.71, 4.266, 12.576], [-9.206, 1.789, 12.567], [-6.881, 1.836, 12.61], [-3.592, 2.36, 12.656], [-6.968, 4.008, 12.66], [-11.988, 2.053, 12.682], [-10.468, 3.692, 12.69], [-1.471, 3.916, 13.074], [-4.122, 0.721, 14.765], [-7.931, 4.466, 15.631], [-1.419, 3.835, 15.656], [-1.74, 1.606, 15.795], [-7.892, 1.763, 15.815], [-5.375, 4.048, 16.317], [-5.789, 1.9, 16.521], [-11.478, 1.246, 16.934], [-11.633, 3.959, 16.257], [-2.653, 1.536, 17.792], [-3.26, 4.252, 17.908], [-8.898, 3.857, 18.213], [-8.955, 1.672, 17.79], [-0.79, 3.868, 19.323], [-0.82, 1.678, 19.033], [-6.456, 1.22, 19.222], [-7.061, 3.948, 19.474], [-10.384, 1.463, 20.601], [-10.643, 4.206, 20.18], [-4.092, 3.862, 20.402], [-4.445, 1.738, 20.715]]}}, {"contact_face": "(11-23)", "contact_strains_percent": [3.7, -3.0], "area_angstrom2": 65.6, "formula": "C72In11P34Si72", "electron_barrier_eV": 0.39, "hole_barrier_eV": 2.52, "interface_energy_J_per_m2": 1.77, "rough_electron_barrier_at_the_opposite_face_eV": 1.7, "k_mesh": [6, 2, 1], "largest_force_eV_per_angstrom": 0.043, "relaxation_settled": true, "thickest_mixed_layer_angstrom": 0.0, "contact_atoms": 45, "contact_atoms_over_3.6_angstrom_from_the_semiconductors": 27, "structure_from_the_learned_potential": {"lattice_angstrom": [[0.0, 5.329, 0.0], [-12.307, 0.0, 0.0], [-3.226, -0.9, 37.003]], "species": ["P", "P", "P", "P", "In", "In", "In", "P", "P", "P", "P", "C", "C", "C", "C", "C", "C", "C", "C", "Si", "Si", "Si", "Si", "Si", "Si", "Si", "Si", "C", "C", "C", "C", "C", "C", "C", "C", "Si", "Si", "Si", "Si", "Si", "Si", "Si", "Si", "C", "C", "C", "C", "C", "C", "C", "C", "Si", "Si", "Si", "Si", "Si", "Si", "Si", "Si", "C", "C", "C", "C", "C", "C", "C", "C", "Si", "Si", "Si", "Si", "Si", "Si", "Si", "Si", "C", "C", "C", "C", "C", "C", "C", "C", "Si", "Si", "Si", "Si", "Si", "Si", "Si", "Si", "C", "C", "C", "C", "C", "C", "C", "C", "Si", "Si", "Si", "Si", "Si", "Si", "Si", "Si", "C", "C", "C", "C", "C", "C", "C", "C", "Si", "Si", "Si", "Si", "Si", "Si", "Si", "Si", "C", "C", "C", "C", "C", "C", "C", "C", "Si", "Si", "Si", "Si", "Si", "Si", "Si", "Si", "C", "C", "C", "C", "C", "C", "C", "C", "Si", "Si", "Si", "Si", "Si", "Si", "Si", "Si", "P", "P", "P", "P", "P", "P", "P", "In", "P", "In", "In", "P", "P", "P", "P", "P", "In", "P", "P", "In", "P", "P", "P", "P", "In", "P", "P", "In", "P", "P", "P", "P", "In", "P"], "cartesian_positions_angstrom": [[-10.145, 4.987, -14.885], [-4.255, 0.569, -14.175], [-4.269, 3.712, -13.776], [-9.166, 0.189, -12.96], [-2.114, 0.915, -12.55], [-11.995, 3.502, -12.643], [-6.438, 3.465, -12.474], [-2.687, 3.54, -12.235], [-9.19, 3.477, -12.244], [-7.193, 0.834, -12.205], [-11.101, 0.88, -12.205], [-3.081, 3.558, -10.414], [-7.659, 0.877, -10.395], [-9.224, 3.571, -10.391], [-10.794, 0.886, -10.386], [-4.621, 0.895, -10.347], [-1.556, 0.898, -10.352], [-6.16, 3.541, -10.29], [-12.308, 3.549, -10.371], [-4.63, 4.49, -9.828], [-3.124, 1.755, -9.782], [-1.526, 4.46, -9.783], [-6.079, 1.779, -9.742], [-9.221, 1.766, -9.797], [-7.657, 4.428, -9.728], [-0.055, 1.798, -9.762], [-10.802, 4.425, -9.758], [-4.607, 4.433, -7.878], [-9.229, 1.772, -7.906], [-1.54, 4.439, -7.878], [-3.076, 1.786, -7.862], [-7.701, 4.444, -7.854], [-6.16, 1.769, -7.842], [-10.766, 4.441, -7.874], [-0.003, 1.774, -7.869], [-3.084, 0.003, -7.251], [-4.613, 2.668, -7.24], [-6.137, -0.006, -7.237], [-7.688, 2.66, -7.239], [-1.547, 2.666, -7.24], [-10.772, 2.66, -7.251], [-0.01, -0.002, -7.242], [-9.232, 0.001, -7.238], [-9.234, 0.004, -5.345], [-10.766, 2.664, -5.352], [-6.154, 5.325, -5.339], [-7.699, 2.663, -5.343], [-3.076, 5.329, -5.346], [-4.616, 2.664, -5.338], [-0.001, -0.001, -5.346], [-1.538, 2.666, -5.341], [-10.77, 4.441, -4.724], [-0.002, 1.777, -4.725], [-7.692, 4.441, -4.723], [-9.232, 1.778, -4.72], [-4.613, 4.44, -4.723], [-6.152, 1.775, -4.724], [-1.541, 4.441, -4.724], [-3.078, 1.775, -4.724], [-10.768, 4.441, -2.831], [0.0, 1.776, -2.831], [-7.692, 4.441, -2.831], [-9.23, 1.776, -2.831], [-4.615, 4.441, -2.831], [-6.153, 1.776, -2.831], [-1.538, 4.441, -2.831], [-3.077, 1.776, -2.831], [0.0, 3.553, -2.204], [-1.538, 0.888, -2.204], [-9.23, 3.553, -2.204], [-10.768, 0.888, -2.204], [-6.153, 3.553, -2.204], [-7.692, 0.888, -2.204], [-3.077, 3.553, -2.204], [-4.615, 0.888, -2.204], [0.0, 3.553, -0.317], [-1.538, 0.888, -0.317], [-9.23, 3.553, -0.317], [-10.768, 0.888, -0.317], [-6.153, 3.553, -0.317], [-7.692, 0.888, -0.317], [-3.077, 3.553, -0.317], [-4.615, 0.888, -0.317], [-9.23, 0.0, 0.314], [-10.768, 2.664, 0.314], [-6.153, 5.329, 0.314], [-7.692, 2.664, 0.314], [-3.077, 5.329, 0.314], [-4.615, 2.664, 0.314], [0.0, 0.0, 0.314], [-1.538, 2.664, 0.314], [-9.23, 0.0, 2.206], [-10.768, 2.664, 2.206], [-6.153, 5.329, 2.206], [-7.692, 2.664, 2.206], [-3.077, 5.329, 2.206], [-4.615, 2.664, 2.206], [0.0, 0.0, 2.206], [-1.538, 2.664, 2.206], [0.0, 3.553, 2.831], [-1.538, 0.888, 2.831], [-9.23, 3.553, 2.831], [-10.768, 0.888, 2.831], [-6.153, 3.553, 2.831], [-7.692, 0.888, 2.831], [-3.077, 3.553, 2.831], [-4.615, 0.888, 2.831], [-0.003, 3.547, 4.73], [-1.541, 0.887, 4.73], [-9.231, 3.56, 4.719], [-10.773, 0.886, 4.719], [-6.148, 3.555, 4.722], [-7.688, 0.897, 4.717], [-3.074, 3.554, 4.732], [-4.612, 0.887, 4.728], [-10.775, 4.44, 5.345], [-0.002, 1.767, 5.353], [-7.686, 4.45, 5.329], [-9.235, 1.781, 5.324], [-4.612, 4.439, 5.354], [-6.146, 1.779, 5.342], [-1.535, 4.441, 5.357], [-3.078, 1.778, 5.354], [-9.24, 1.783, 7.204], [-7.683, 4.458, 7.214], [-6.145, 1.786, 7.241], [-10.777, 4.436, 7.245], [-3.081, 1.779, 7.258], [-12.307, 1.758, 7.257], [-1.532, 4.44, 7.264], [-4.613, 4.441, 7.264], [-7.703, 2.675, 7.805], [-9.23, 5.338, 7.818], [-1.532, 2.657, 7.868], [-6.15, 0.015, 7.863], [-10.773, 2.657, 7.861], [-3.073, 5.333, 7.874], [-4.614, 2.668, 7.897], [-12.301, 5.316, 7.908], [-7.726, 2.687, 9.673], [-9.22, 0.013, 9.696], [-1.52, 2.648, 9.761], [-3.076, 0.008, 9.781], [-10.78, 2.651, 9.768], [-6.152, 0.033, 9.788], [-4.618, 2.666, 9.861], [-12.294, 5.293, 9.887], [-7.702, 4.452, 10.308], [-9.228, 1.77, 10.329], [-6.233, 1.826, 10.371], [-1.576, 4.4, 10.406], [-4.617, 4.469, 10.411], [-3.031, 1.773, 10.413], [-10.683, 4.415, 10.401], [-12.301, 1.766, 10.44], [-6.914, 2.159, 12.551], [-7.736, 4.308, 12.551], [-2.21, 4.089, 12.632], [-10.028, 4.29, 12.607], [-4.426, 4.634, 12.687], [-2.51, 1.891, 12.684], [-0.178, 1.863, 12.711], [-9.712, 1.647, 12.971], [-4.902, 2.56, 13.253], [-0.152, 4.898, 14.282], [-4.301, 2.147, 15.714], [-9.637, 1.873, 15.562], [-3.784, 4.908, 15.969], [-10.051, 5.044, 15.8], [-7.601, 2.093, 16.292], [-1.678, 4.819, 16.624], [-7.403, 4.809, 16.921], [-1.684, 2.625, 16.933], [-4.907, 4.801, 17.888], [-11.384, 2.336, 17.681], [-4.83, 2.637, 18.276], [-10.836, 4.997, 17.857], [-2.711, 2.558, 18.931], [-8.974, 4.812, 19.062], [-2.723, 5.302, 19.602], [-9.02, 2.656, 19.548], [-12.416, 5.06, 20.42], [-6.389, 2.327, 20.57], [-12.241, 2.843, 20.662], [-6.235, 5.036, 20.996], [-10.186, 2.723, 21.473], [-4.223, 4.891, 21.912], [-9.797, 0.107, 21.519], [-3.979, 2.726, 21.952]]}, "structure_relaxed_in_r2scan": {"lattice_angstrom": [[0.0, 5.329, 0.0], [-12.307, 0.0, 0.0], [-3.202, -0.882, 37.063]], "species": ["P", "P", "P", "P", "In", "In", "In", "P", "P", "P", "P", "C", "C", "C", "C", "C", "C", "C", "C", "Si", "Si", "Si", "Si", "Si", "Si", "Si", "Si", "C", "C", "C", "C", "C", "C", "C", "C", "Si", "Si", "Si", "Si", "Si", "Si", "Si", "Si", "C", "C", "C", "C", "C", "C", "C", "C", "Si", "Si", "Si", "Si", "Si", "Si", "Si", "Si", "C", "C", "C", "C", "C", "C", "C", "C", "Si", "Si", "Si", "Si", "Si", "Si", "Si", "Si", "C", "C", "C", "C", "C", "C", "C", "C", "Si", "Si", "Si", "Si", "Si", "Si", "Si", "Si", "C", "C", "C", "C", "C", "C", "C", "C", "Si", "Si", "Si", "Si", "Si", "Si", "Si", "Si", "C", "C", "C", "C", "C", "C", "C", "C", "Si", "Si", "Si", "Si", "Si", "Si", "Si", "Si", "C", "C", "C", "C", "C", "C", "C", "C", "Si", "Si", "Si", "Si", "Si", "Si", "Si", "Si", "C", "C", "C", "C", "C", "C", "C", "C", "Si", "Si", "Si", "Si", "Si", "Si", "Si", "Si", "P", "P", "P", "P", "P", "P", "P", "In", "P", "In", "In", "P", "P", "P", "P", "P", "In", "P", "P", "In", "P", "P", "P", "P", "In", "P", "P", "In", "P", "P", "P", "P", "In", "P"], "cartesian_positions_angstrom": [[-10.172, 5.011, -14.898], [-4.248, 0.544, -14.212], [-4.294, 3.706, -13.772], [-9.168, 0.233, -12.973], [-2.151, 0.917, -12.505], [-12.058, 3.502, -12.61], [-6.446, 3.47, -12.441], [-2.715, 3.538, -12.232], [-9.204, 3.521, -12.249], [-7.168, 0.843, -12.202], [-11.138, 0.864, -12.206], [-3.076, 3.554, -10.417], [-7.647, 0.881, -10.394], [-9.224, 3.575, -10.399], [-10.797, 0.889, -10.392], [-4.614, 0.898, -10.37], [-1.552, 0.895, -10.331], [-6.152, 3.543, -10.28], [-12.308, 3.548, -10.353], [-4.622, 4.489, -9.818], [-3.117, 1.755, -9.772], [-1.526, 4.459, -9.772], [-6.074, 1.779, -9.738], [-9.22, 1.772, -9.808], [-7.654, 4.429, -9.723], [-0.049, 1.795, -9.753], [-10.8, 4.428, -9.753], [-4.602, 4.434, -7.88], [-9.226, 1.775, -7.909], [-1.541, 4.436, -7.87], [-3.076, 1.787, -7.86], [-7.699, 4.446, -7.851], [-6.156, 1.769, -7.842], [-10.763, 4.443, -7.871], [0.001, 1.774, -7.861], [-3.081, 0.004, -7.249], [-4.611, 2.67, -7.238], [-6.135, -0.005, -7.239], [-7.685, 2.66, -7.243], [-1.544, 2.665, -7.239], [-10.769, 2.662, -7.252], [-0.007, -0.002, -7.243], [-9.23, 0.003, -7.241], [-9.231, 0.006, -5.345], [-10.764, 2.664, -5.35], [-6.151, 5.323, -5.34], [-7.696, 2.663, -5.344], [-3.075, 5.329, -5.343], [-4.615, 2.664, -5.336], [0.0, -0.002, -5.344], [-1.536, 2.665, -5.339], [-10.768, 4.442, -4.726], [0.0, 1.776, -4.726], [-7.69, 4.441, -4.725], [-9.23, 1.778, -4.722], [-4.612, 4.439, -4.723], [-6.152, 1.774, -4.726], [-1.54, 4.441, -4.724], [-3.076, 1.775, -4.724], [-10.768, 4.441, -2.831], [0.0, 1.776, -2.831], [-7.692, 4.441, -2.831], [-9.23, 1.776, -2.831], [-4.615, 4.441, -2.831], [-6.153, 1.776, -2.831], [-1.538, 4.441, -2.831], [-3.077, 1.776, -2.831], [0.0, 3.553, -2.204], [-1.538, 0.888, -2.204], [-9.23, 3.553, -2.204], [-10.768, 0.888, -2.204], [-6.153, 3.553, -2.204], [-7.692, 0.888, -2.204], [-3.077, 3.553, -2.204], [-4.615, 0.888, -2.204], [0.0, 3.553, -0.317], [-1.538, 0.888, -0.317], [-9.23, 3.553, -0.317], [-10.768, 0.888, -0.317], [-6.153, 3.553, -0.317], [-7.692, 0.888, -0.317], [-3.077, 3.553, -0.317], [-4.615, 0.888, -0.317], [-9.23, 0.0, 0.314], [-10.768, 2.664, 0.314], [-6.153, 5.329, 0.314], [-7.692, 2.664, 0.314], [-3.077, 5.329, 0.314], [-4.615, 2.664, 0.314], [0.0, 0.0, 0.314], [-1.538, 2.664, 0.314], [-9.23, 0.0, 2.206], [-10.768, 2.664, 2.206], [-6.153, 5.329, 2.206], [-7.692, 2.664, 2.206], [-3.077, 5.329, 2.206], [-4.615, 2.664, 2.206], [0.0, 0.0, 2.206], [-1.538, 2.664, 2.206], [0.0, 3.553, 2.831], [-1.538, 0.888, 2.831], [-9.23, 3.553, 2.831], [-10.768, 0.888, 2.831], [-6.153, 3.553, 2.831], [-7.692, 0.888, 2.831], [-3.077, 3.553, 2.831], [-4.615, 0.888, 2.831], [-0.001, 3.547, 4.73], [-1.54, 0.886, 4.73], [-9.23, 3.558, 4.72], [-10.771, 0.885, 4.719], [-6.147, 3.554, 4.722], [-7.688, 0.894, 4.718], [-3.074, 3.552, 4.733], [-4.611, 0.886, 4.728], [-10.772, 4.44, 5.345], [0.0, 1.766, 5.351], [-7.686, 4.448, 5.33], [-9.234, 1.779, 5.328], [-4.612, 4.438, 5.352], [-6.146, 1.778, 5.341], [-1.534, 4.44, 5.355], [-3.077, 1.776, 5.352], [-9.238, 1.78, 7.206], [-7.68, 4.452, 7.212], [-6.145, 1.783, 7.238], [-10.77, 4.437, 7.24], [-3.076, 1.778, 7.253], [-12.305, 1.758, 7.252], [-1.53, 4.438, 7.26], [-4.61, 4.439, 7.258], [-7.703, 2.671, 7.814], [-9.224, 5.333, 7.826], [-1.528, 2.656, 7.868], [-6.148, 0.011, 7.864], [-10.772, 2.659, 7.862], [-3.07, 5.332, 7.874], [-4.612, 2.664, 7.892], [-12.295, 5.314, 7.907], [-7.719, 2.685, 9.676], [-9.212, 0.004, 9.696], [-1.518, 2.646, 9.754], [-3.066, 0.004, 9.777], [-10.778, 2.648, 9.756], [-6.144, 0.024, 9.786], [-4.612, 2.664, 9.841], [-12.283, 5.292, 9.877], [-7.695, 4.445, 10.312], [-9.235, 1.765, 10.349], [-6.226, 1.821, 10.377], [-1.56, 4.398, 10.402], [-4.608, 4.462, 10.411], [-3.031, 1.771, 10.412], [-10.675, 4.406, 10.418], [-12.297, 1.764, 10.44], [-6.863, 2.179, 12.561], [-7.727, 4.303, 12.56], [-2.185, 4.069, 12.646], [-10.001, 4.314, 12.634], [-4.382, 4.653, 12.688], [-2.507, 1.881, 12.693], [-0.155, 1.867, 12.717], [-9.694, 1.668, 12.956], [-4.849, 2.577, 13.243], [-0.217, 5.013, 14.42], [-4.792, 2.094, 15.761], [-9.576, 1.849, 15.545], [-3.94, 4.904, 16.054], [-10.053, 5.025, 15.806], [-7.535, 2.028, 16.381], [-1.796, 4.839, 16.672], [-7.429, 4.722, 17.02], [-1.7, 2.625, 16.905], [-4.977, 4.785, 18.008], [-11.423, 2.368, 17.702], [-4.851, 2.628, 18.385], [-10.839, 5.01, 17.866], [-2.704, 2.544, 18.914], [-9.005, 4.805, 19.112], [-2.705, 5.309, 19.584], [-8.991, 2.658, 19.629], [-12.455, 5.11, 20.46], [-6.29, 2.302, 20.709], [-12.261, 2.91, 20.688], [-6.212, 5.02, 21.027], [-10.198, 2.736, 21.498], [-4.175, 4.895, 21.911], [-9.777, 0.119, 21.61], [-3.847, 2.729, 21.966]]}}], "run_times": ["structure search with the learned potential PET-MAD, 2 runs (185 to 189 atoms): 897 to 901 s each on 16 vCPUs (AMD EPYC).", "r²SCAN relaxation in our DFT code, 2 runs (185 to 189 atoms): 209 to 317 s each on 16 vCPUs (AMD EPYC).", "r²SCAN single point in our DFT code (185 atoms): 272 s on 16 vCPUs (AMD EPYC).", "r²SCAN single point in our DFT code (189 atoms): 306 s on 16 vCPUs (AMD EPYC)."]}